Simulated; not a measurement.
{"formula": "TiRh4Zn3", "space_group": "P4/mmm", "property": "relaxed structure and formation energy", "method": {"name": "r²SCAN", "program": "dft", "known_error": "On alloys and other crystals with few anions or none in our tests, it missed measured formation enthalpies by 0.05 eV per atom and volumes by 1.5% on average. Its competing phases and elements may have used any of our builds. Put on one zero, their energies agreed within 0.13 meV per atom in nine of ten, but about one magnetic run in fifty ended in another state."}, "notes": ["A learned potential took the relaxation's first steps, and DFT finished it. No distortion of lower symmetry was looked for, except any that an order of spins or orbitals brings, so the crystal may be unstable against one.", "The hull is built from a list of measured and predicted phases of these elements, in the same method. Most of those were relaxed by a learned potential and then loosely by DFT, which in a few left the potential's cell as it was.", "In our tests the cohesive energies of 22 transition metals missed by 0.4 eV per atom on average, and a compound carries its elements' errors in proportion.", "The states at the Fermi level are averaged over about 0.1 eV.", "A label such as Zn1 counts that element's sites, in the structure's order.", "The formation energy is relative to ω-Ti (lower in r²SCAN than its usual form), fcc Rh and hcp Zn.", "Our list of phases has no other structure of this formula, so none was compared."], "structure": {"cell": {"a": 4.241, "c": 6.018}, "sites": [["Ti", "1a", 0, 0, 0], ["Rh", "4i", 0, 0.5, 0.2514], ["Zn", "1b", 0, 0, 0.5], ["Zn", "1c", 0.5, 0.5, 0], ["Zn", "1d", 0.5, 0.5, 0.5]], "relaxed_in": "r²SCAN", "before_relaxation": {"source": "a calculated one from the Open Quantum Materials Database", "space_group": "P4/mmm", "cell": {"a": 4.275, "c": 6.099}, "sites": [["Ti", "1a", 0, 0, 0], ["Rh", "4i", 0, 0.5, 0.2498], ["Zn", "1b", 0, 0, 0.5], ["Zn", "1c", 0.5, 0.5, 0], ["Zn", "1d", 0.5, 0.5, 0.5]]}}, "values": {"formation_energy_eV_per_atom": -0.679, "energy_above_hull_meV_per_atom": 0, "cohesive_energy_eV_per_atom": 4.54, "band_gap_eV": 0.0, "states_at_fermi_level_per_eV_per_atom": 0.34, "unenhanced_sommerfeld_coefficient_mJ_per_K2_per_mol_of_atoms": 0.8, "density_g_per_cm3": 10.06, "volume_Å3_per_atom": 13.53, "magnetic_order": "none", "dimensions_of_bonding": 3, "is_polar": false, "nearest_neighbours_Å": {"Rh–Zn": 2.6, "Ti–Rh": 2.61}, "neighbours": {"Ti": "8 Rh at 2.61 Å and 6 Zn (4 at 3.00 and 2 at 3.01 Å)", "Rh": "6 Zn (4 at 2.60 and 2 at 2.61 Å), 2 Ti at 2.61 Å and 6 Rh (1 at 2.99, 4 at 3.00 and 1 at 3.03 Å)", "Zn1": "8 Rh at 2.60 Å, 4 Zn at 3.00 Å and 2 Ti at 3.01 Å", "Zn2": "8 Rh at 2.61 Å, 4 Ti at 3.00 Å and 2 Zn at 3.01 Å", "Zn3": "8 Rh at 2.60 Å and 6 Zn (4 at 3.00 and 2 at 3.01 Å)"}, "lowest_mixture_of_other_formulas": [{"formula": "TiRh3Zn2", "space_group": "Cmmm", "share_of_atoms": 0.5, "formation_energy_eV_per_atom": -0.743, "structure_is_from": "Alexandria"}, {"formula": "TiRh6Zn5", "space_group": "Cmmm", "share_of_atoms": 0.5, "formation_energy_eV_per_atom": -0.604, "structure_is_from": "Alexandria"}], "energy_above_that_mixture_meV_per_atom": -5}, "notes_on_the_results": {"notes": ["The relaxed crystal is itself among the listed phases, one from OQMD.", "No lower state came from starting with parallel spins."]}, "run_times": {"relaxation_and_ground_state": ["The learned potential PET-MAD, first guess at the structure, which DFT may not use (8 atoms): 15 s on 4 vCPUs (Intel Xeon).", "r²SCAN single point, 5 runs (8 atoms): from 7 s (294 k-points, light settings) to 13 s (810 k-points) on 4 vCPUs (AMD EPYC), summing to 51 s.", "r²SCAN relaxation (8 atoms, 384 k-points, 5 steps): 15 s on 4 vCPUs (AMD EPYC).", "r²SCAN single point with band energies (8 atoms, 392 k-points, bands at 207 k-points): 14 s on 4 vCPUs (AMD EPYC).", "Together these used 6.3 vCPU-minutes."]}}